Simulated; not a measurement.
{"formula": "RbNpWO6", "space_group": "Imma", "property": "orbital make-up of the electronic states", "method": {"name": "r²SCAN+U (U = 1 eV on Np and 3 eV on W), with Löwdin's projections of the states", "program": "dft", "known_error": "We haven't tested it with a U on an f shell, and without a U another choice of orbitals often changes a share by 10 to 60% of itself, and typically moves a centre by 0.1 eV, or by 0.3 for an early metal's d and 0.7 for a metal's p."}, "notes": ["The DFT code projects the states on free atoms' orbitals, made orthogonal by Löwdin's method, and our own script averages over energy, so counts and shares are approximate.", "A shell's centre is the mean energy of the middle 80% of its filled states, over all its element's atoms, and its marks are the means around their 10% and 90% points. Its count includes its share of the bonds, so a formally empty shell has one too.", "What a shell has below the lowest energy that is counted, as in the 2s bands of N, O and F, is left out, so its count can be short.", "Energies are from the valence-band top, and states are counted down to −12 eV, or −17 for Rb 4p. A shell may have gaps between its marks, so its centre is a mean and needn't be a level. Weight in a distant band can pull a mark far out, and the centre too.", "The U lowers the filled states of the shell that it acts on and raises the empty ones, so these figures depend on its size.", "In reality the 5f states of Np are much changed by spin–orbit coupling and by correlation, which are left out, so their figures are only a rough guide.", "The shares of the highest filled and the lowest empty state are means over any states that are degenerate with them. Those within 0.3 eV can differ, since a flatter band nearby can outweigh that state.", "The rest of the states lies in shells that aren't named, such as most elements' outer s, or in no orbital, as between the atoms. Most metals' empty p shells aren't projected on, so their neighbours' counts and shares take in part of that weight.", "The d shell of Np is wide enough to take in part of the neighbours' states, so its weight in the filled states can be too high.", "These states are calculated without spin–orbit coupling, which would split Rb 4p and W 5d.", "The remaining notes are on the crystal's structure and ground state.", "The ground state's moments on neptunium are the spins alone, without the orbital moments that spin–orbit coupling brings. The real moments on neptunium, and their order, may be quite different, or they may vanish.", "With spin–orbit coupling a gap in r²SCAN+U is usually too narrow, so it needn't be nearer the real one than the gap without.", "r²SCAN+U can choose the wrong magnetic order, or give one to a crystal that really has none."], "caution": "The crystal's structure or ground state is in some doubt; see the notes after the results.", "values": {"filled_shells": {"Rb 4p": {"electrons_per_atom": 6.0, "centre_eV": -10.45, "lower_mark_eV": -10.5, "upper_mark_eV": -10.4}, "Np 6d": {"electrons_per_atom": 1.5, "centre_eV": -3.97, "lower_mark_eV": -5.8, "upper_mark_eV": -2.3}, "Np 5f": {"electrons_per_atom": 3.5, "centre_eV": -1.66, "lower_mark_eV": -3.7, "upper_mark_eV": -0.1}, "W 5d": {"electrons_per_atom": 2.9, "centre_eV": -5.09, "lower_mark_eV": -6.5, "upper_mark_eV": -3.2}, "O 2p": {"electrons_per_atom": 4.7, "centre_eV": -3.13, "lower_mark_eV": -5.5, "upper_mark_eV": -1.5}}, "shares_within_0.3_eV_of_the_valence_band_top_percent": {"Np 5f": 70, "O 2p": 24, "W 5d": 4, "Np 6d": 1, "the rest": 1}, "shares_within_0.3_eV_of_the_conduction_band_bottom_percent": {"Np 5f": 60, "W 5d": 25, "O 2p": 11, "Np 6d": 1, "the rest": 4}, "shares_of_the_highest_filled_state_percent": {"Np 5f": 67, "O 2p": 29, "W 5d": 3, "the rest": 2}, "shares_of_the_lowest_empty_state_percent": {"Np 5f": 51, "W 5d": 38, "O 2p": 7, "Np 6d": 1, "the rest": 3}}, "structure": {"cell": {"a": 7.407, "b": 7.807, "c": 10.776}, "sites": [["Rb", "4e", 0, 0.25, 0.6], ["Np", "4a", 0, 0, 0], ["W", "4c", 0.25, 0.25, 0.25], ["O", "4e", 0, 0.25, 0.2959], ["O", "4e", 0, 0.25, 0.9277], ["O", "16j", 0.2057, 0.0769, 0.129]], "relaxed_in": "r²SCAN+U (U = 1 eV on Np and 3 eV on W)", "starting_structure": "a calculated one from the Alexandria database"}, "ground_state": {"method": "r²SCAN+U", "program": "dft", "energy_above_hull_meV_per_atom": 70, "magnetic_order": "antiferromagnetic"}, "notes_on_the_results": {"notes": ["The highest energy at which Rb 4p holds most of the states is −10.38 eV, and the next band begins 2.65 eV above that.", "The remaining notes are on the crystal's structure and ground state.", "The electrons with a U may settle in several states, and this is the lowest that a search found in this cell.", "The ground state's band edges weren't searched for again with spin–orbit coupling, so its gap with that may be too wide."]}, "run_times": {"this_property": ["r²SCAN+U single point with density of states (36 atoms, 48 k-points, 336-point k-mesh for the density of states, spin-polarised): 2.2 min on 16 vCPUs (Intel Xeon)."]}}